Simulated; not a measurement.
{"material": "amorphous Hf₅₅Sr₄₅ oxide", "family": "amorphous high-κ oxides", "design": {"base": "Hf", "second": "Sr", "second_percent": 45, "third": null, "third_percent": 0, "fourth": null, "fourth_percent": 0, "nitrogen": 0}, "nominal_atomic_percent": {"Hf": 21.57, "O": 60.78, "Sr": 17.65}, "method": "One cell of this glass, which learned potentials quenched from the melt and DFT then relaxed. One cell's values scatter about the glass's. Springs kept the hot anions from pairing. So fast a quench leaves more disorder than a real glass has, and the composition may really crystallise or unmix. VASP then calculated the cells in r²SCAN+rVV10 at one k-point, without spin. A cell counts as relaxed if no force is over 0.15 eV/Å. A learned potential proposes how the ions follow a strain or a field, and directions in which it slides are pinned. That can leave one cell's modulus a fifth too high. The moduli are Voigt's averages, an upper bound. Neighbours are counted within 1.32 times the cation's usual distance to its three nearest anions, and their means are over the cations. The mean bond length averages each kind of bond's median. The formation energy is from the elements' crystals and molecules, whose runs had their own cutoff and k-meshes, with no correction. The electrons' responses are plain r²SCAN's. The spectrum is of independent electrons on a finer mesh, with the empty bands raised by HSE06's shift. Tauc's line is fitted where α is 30,000 to 200,000 per cm, and no gap is given where it ends well below the cells' lowest transitions. The index is at 633 nm, from ε∞ in a finite field, with that spectrum's dispersion.", "check_against_measurements": {"summary": "Against measurements on dense films and bulk glasses of oxides and oxynitrides, this method's mean error, and its root-mean-square error in a change, were: density 1% low and 5% (45 cases); Young's modulus 18% low and 21% (29 cases); index 1% high and 3% (34 cases); dielectric constant κ 3% low and 37% (76 cases); Tauc gap 13% low and 23% (31 cases, and 1 with no value). Over amorphous materials of all sorts, they were 1% high and 2% for 50 bond lengths, and 1% high and 13% for 53 coordination numbers. No formation energy or thermal conductivity was compared.", "properties": {"density": {"bar": "met", "least_change_taken_as_resolved": "12%"}, "Young's modulus": {"bar": "missed, with an error in a change of 21% (23% among films), against a bar of 11% and 64% for predicting no change", "least_change_taken_as_resolved": "26%"}, "refractive index": {"bar": "missed, with an error in a change of 4.1% among films, against a bar of 3.5% and 19% for predicting no change", "least_change_taken_as_resolved": "7%"}, "dielectric constant κ": {"bar": "missed, with an error in a change of 37% (45% among films), against a bar of 15% and 90% for predicting no change", "least_change_taken_as_resolved": "57%"}, "Tauc gap": {"bar": "missed, with an error in a change of 23%, against a bar of 9% and 39% for predicting no change", "least_change_taken_as_resolved": "26%"}, "mean bond length": {"bar": "missed, with an error in a change of 2.7% among films, against a bar of 2% and 22% for predicting no change", "least_change_taken_as_resolved": "4%"}, "mean coordination number": {"bar": "missed, with an error in a change of 13% (15% among films), against a bar of 10% and 69% for predicting no change", "least_change_taken_as_resolved": "17%"}}}, "atoms_in_the_cell": {"Hf": 22, "O": 62, "Sr": 18}, "density_g_per_cm3": 7.136, "youngs_modulus_gpa": 92.371, "mean_coordination": 6.325, "mean_bond_length_angstrom": 2.34, "formation_energy_ev_per_atom": -3.559, "bulk_modulus_gpa": 82.531, "shear_modulus_gpa": 35.163, "failures": [], "structure_from_the_learned_potential": {"cubic_cell_side_angstrom": 11.542, "positions_angstrom": {"Hf": [[11.024, 0.672, 0.747], [6.689, 4.963, 9.076], [3.768, 3.411, 9.283], [6.517, 8.478, 8.927], [10.391, 6.846, 3.825], [3.297, 8.256, 9.166], [7.158, 4.399, 3.424], [7.247, 11.002, 6.759], [5.901, 1.006, 9.482], [4.88, 5.614, 0.594], [8.728, 1.53, 3.725], [6.247, 3.157, 6.284], [10.252, 4.53, 10.472], [4.072, 3.089, 3.58], [10.592, 3.756, 1.964], [2.04, 4.167, 0.371], [8.665, 2.522, 8.637], [0.714, 5.494, 8.403], [4.725, 9.006, 5.851], [10.741, 0.126, 6.482], [5.154, 8.449, 2.726], [1.146, 10.408, 9.188]], "O": [[9.908, 7.818, 2.208], [9.672, 10.891, 0.445], [7.055, 1.515, 7.517], [7.78, 2.928, 4.925], [7.702, 0.474, 2.359], [11.291, 6.043, 6.784], [6.237, 9.103, 4.359], [8.282, 4.122, 10.083], [2.766, 4.186, 4.551], [4.149, 7.119, 1.551], [9.995, 5.287, 0.768], [0.949, 0.302, 7.612], [5.748, 3.173, 10.014], [0.758, 4.414, 10.307], [0.231, 10.777, 5.043], [7.812, 4.014, 7.471], [3.601, 5.048, 10.618], [2.064, 6.922, 8.168], [10.338, 1.699, 5.271], [1.799, 8.882, 10.423], [9.508, 7.951, 5.22], [10.416, 2.643, 11.444], [7.893, 1.343, 10.083], [6.882, 8.645, 1.766], [5.32, 10.97, 6.092], [7.942, 0.074, 4.948], [5.94, 2.801, 2.833], [0.967, 11.446, 1.806], [10.445, 3.804, 8.483], [3.736, 4.237, 1.71], [4.176, 10.083, 2.381], [5.161, 4.326, 7.763], [2.901, 9.962, 8.276], [4.959, 8.61, 10.152], [11.042, 4.801, 3.591], [8.631, 3.317, 2.473], [7.279, 6.664, 8.165], [6.641, 10.709, 8.883], [6.888, 8.999, 6.963], [11.253, 9.408, 8.413], [2.2, 4.033, 8.039], [0.957, 3.041, 1.653], [10.414, 1.618, 2.529], [4.593, 7.806, 7.513], [8.122, 8.651, 10.072], [10.758, 6.384, 9.654], [4.775, 2.178, 5.378], [8.539, 5.67, 4.15], [5.446, 0.585, 11.331], [5.848, 4.766, 5.006], [4.274, 7.47, 4.473], [0.718, 7.618, 4.01], [1.373, 5.879, 1.053], [0.522, 0.199, 10.539], [4.181, 1.539, 8.548], [6.217, 6.096, 10.658], [2.703, 2.497, 10.732], [3.283, 1.377, 3.121], [9.206, 10.485, 7.047], [2.953, 9.733, 5.476], [6.544, 5.32, 1.731], [10.032, 1.211, 8.198]], "Sr": [[0.634, 2.185, 9.153], [8.108, 6.957, 0.593], [0.913, 1.569, 3.746], [7.164, 6.963, 5.628], [5.577, 0.224, 3.719], [3.222, 0.429, 6.617], [3.161, 0.501, 0.763], [7.151, 2.524, 0.614], [7.161, 10.508, 0.354], [9.957, 4.126, 5.873], [2.372, 6.084, 3.169], [0.067, 7.566, 0.183], [0.908, 8.519, 6.255], [9.324, 10.788, 9.557], [8.574, 9.605, 3.45], [3.624, 5.569, 6.364], [9.591, 7.738, 7.817], [1.785, 9.778, 3.352]]}}, "structure_relaxed_by_dft": {"cubic_cell_side_angstrom": 11.476, "positions_angstrom": {"Hf": [[10.901, 0.658, 0.735], [6.622, 4.954, 8.995], [3.73, 3.354, 9.197], [6.479, 8.362, 8.925], [10.346, 6.826, 3.757], [3.322, 8.312, 9.237], [7.087, 4.345, 3.367], [7.27, 10.878, 6.811], [5.872, 0.987, 9.409], [4.852, 5.598, 0.57], [8.75, 1.541, 3.752], [6.159, 3.133, 6.244], [10.177, 4.484, 10.42], [4.032, 3.071, 3.521], [10.523, 3.74, 1.959], [2.031, 4.132, 0.319], [8.57, 2.521, 8.557], [0.749, 5.489, 8.411], [4.736, 8.998, 5.901], [10.445, 0.107, 6.278], [5.156, 8.41, 2.783], [1.112, 10.362, 9.147]], "O": [[9.922, 7.821, 2.138], [9.531, 10.794, 0.552], [6.964, 1.503, 7.467], [7.688, 2.889, 4.891], [7.663, 0.388, 2.544], [11.316, 6.053, 6.767], [6.219, 9.215, 4.364], [8.198, 4.149, 10.029], [2.706, 4.134, 4.515], [4.16, 7.05, 1.636], [9.952, 5.262, 0.776], [0.776, 0.106, 7.446], [5.732, 3.133, 9.888], [0.732, 4.289, 10.209], [0.043, 10.675, 4.868], [7.729, 4.01, 7.388], [3.607, 4.966, 10.534], [2.096, 6.914, 8.347], [10.382, 1.859, 5.201], [1.947, 9.078, 10.541], [9.47, 7.892, 5.178], [10.298, 2.633, 11.438], [7.864, 1.337, 10.02], [6.875, 8.501, 1.824], [5.349, 10.964, 6.129], [8.382, 0.064, 5.175], [5.891, 2.742, 2.779], [0.957, 11.391, 1.724], [10.331, 3.766, 8.422], [3.716, 4.214, 1.681], [4.195, 10.03, 2.321], [5.086, 4.315, 7.692], [2.88, 9.93, 8.206], [4.993, 8.742, 10.208], [11.012, 4.827, 3.565], [8.587, 3.273, 2.483], [7.273, 6.608, 8.063], [6.675, 10.624, 8.862], [6.812, 8.914, 6.94], [11.224, 9.128, 8.712], [2.184, 3.994, 7.958], [0.969, 3.099, 1.681], [10.378, 1.605, 2.51], [4.591, 7.802, 7.6], [8.097, 8.553, 10.058], [10.7, 6.315, 9.628], [4.708, 2.142, 5.325], [8.46, 5.671, 4.007], [5.436, 0.603, 11.273], [5.764, 4.717, 4.92], [4.416, 7.411, 4.567], [0.743, 7.591, 4.006], [1.428, 5.923, 0.89], [0.291, 0.23, 10.378], [4.128, 1.478, 8.485], [6.099, 6.209, 10.484], [2.65, 2.436, 10.639], [3.263, 1.34, 3.069], [9.208, 10.206, 7.184], [2.962, 9.703, 5.393], [6.546, 5.144, 1.562], [9.866, 1.187, 8.005]], "Sr": [[0.592, 2.141, 8.926], [8.098, 6.893, 0.572], [0.934, 1.597, 3.715], [7.119, 6.933, 5.547], [5.497, 0.229, 3.712], [3.163, 0.426, 6.553], [3.162, 0.415, 0.714], [7.125, 2.509, 0.588], [6.999, 10.334, 0.334], [9.916, 4.182, 5.856], [2.274, 5.997, 3.097], [0.079, 7.667, 0.07], [0.832, 8.577, 6.22], [9.316, 10.719, 9.57], [8.631, 9.613, 3.366], [3.564, 5.572, 6.311], [9.533, 7.68, 7.813], [1.745, 9.729, 3.268]]}}, "run_times": ["melt and quench on the learned potential PET-MAD-S 1.6 (with VASP's single points, to correct its pressure), 6 runs (102 atoms): 7,573 to 14,266 s each on 4 vCPUs (AMD EPYC).", "r²SCAN+rVV10 relaxation in VASP, 6 runs (102 atoms): 476 to 3,308 s each on 16 vCPUs (AMD EPYC, Intel Xeon).", "r²SCAN response to a field in VASP, 4 runs (102 atoms): 939 to 2,417 s each on 16 vCPUs (AMD EPYC, Intel Xeon).", "r²SCAN+rVV10 force constants in VASP, 4 runs (102 atoms): 821 to 1,479 s each on 16 vCPUs (AMD EPYC).", "r²SCAN+rVV10 elastic constants in VASP, 6 runs (102 atoms): 1,152 to 2,252 s each on 16 vCPUs (AMD EPYC).", "HSE06 levels in VASP, 4 runs (102 atoms): 318 to 420 s each on 16 vCPUs (AMD EPYC).", "r²SCAN optical spectrum in VASP, 4 runs (102 atoms): 545 to 1,596 s each on 16 vCPUs (AMD EPYC, Intel Xeon)."]}